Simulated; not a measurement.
{"formula": "SrFe2As2", "space_group": "I4/mmm", "property": "a first look at the phonon spectrum and its stability", "method": {"name": "harmonic phonons in a learned potential, starting from the crystal as relaxed in r²SCAN", "program": "the learned potential PET-OMat", "settings": {"potential": "PET-OMat"}, "run_in": "PET-OMat", "by_quantity": ["standard entropy: PET-OMat, harmonic, on a structure that the potential relaxed and DFT didn't, at 298 K", "heat capacity: PET-OMat, harmonic, at constant volume, on a structure that the potential relaxed and DFT didn't, at 298 K", "highest phonon at Γ without LO–TO splitting: PET-OMat, harmonic, on a structure that the potential relaxed and DFT didn't"], "in_general": "The potential, and not DFT, relaxes the crystal. Force constants come from moving each atom in a supercell. A potential has no electric fields or spins, so the LO–TO splitting is missing. In PET-MAD, 14 of 217 non-magnetic crystals known at room temperature have imaginary modes, and nine in ten of the stable ones' entropies lie within 8% of measured ones (CRC Handbook; Robie and Hemingway, 1995). The potential gives the forces, and no DFT is run. Our own scripts relax the crystal, and find the force constants and frequencies at the calculated wavevectors. phonopy interpolates, and the scripts sum over its modes."}, "notes": ["Dispersion: every mode's frequency in cm⁻¹ along three lines from Γ, in the reciprocal axes of the conventional cell, up to the wave that doubles the primitive cell. A point with * is interpolated."], "values": {"has_no_imaginary_phonon_by_a_learned_potential": true, "lowest_optical_phonon_at_Γ_(negative_if_imaginary)_by_a_learned_potential_in_cm⁻¹": 109, "highest_phonon_at_Γ_without_the_LO_shift_by_a_learned_potential_in_cm⁻¹": 298, "lowest_phonon_among_the_waves_that_double_the_cell_(negative_if_imaginary)_by_a_learned_potential_in_cm⁻¹": 53, "most_imaginary_phonon_(negative_or_0_if_there_is_none)_by_a_learned_potential_in_cm⁻¹": 0, "top_of_the_phonon_spectrum_by_a_learned_potential_in_cm⁻¹": 306, "mean_phonon_frequency_by_a_learned_potential_in_cm⁻¹": 177, "ratio_of_the_lowest_phonon_gap's_upper_edge_to_its_lower_(1_if_there_is_no_gap)_by_a_learned_potential": 1, "zero-point_energy_by_a_learned_potential_in_meV_per_atom": 32.9, "vibrational_entropy_at_298_K_by_a_learned_potential_in_J/(K·mol_of_atoms)": 32.9, "harmonic_heat_capacity_at_298_K_by_a_learned_potential_in_J/(K·mol_of_atoms)": 23.2}, "structure": {"cell": {"a": 3.973, "c": 12.663}, "sites": [["Sr", "2a", 0, 0, 0], ["Fe", "4d", 0, 0.5, 0.25], ["As", "4e", 0, 0, 0.3611]], "relaxed_in": "r²SCAN", "starting_structure": "a measured one from the Crystallography Open Database"}, "notes_on_the_results": {"notes": ["Harmonic phonons in the learned potential PET-OMat, which learned PBE, from moving each atom in a supercell at least 11 Å across. The potential itself relaxed the crystal, to 18.40 Å³ per atom (with c 8% shorter than in r²SCAN), and every value here is for that structure, which DFT didn't relax. PET-OMat takes no spins as input, and learned mostly from parallel ones.", "Structure as PET-OMat, and not DFT, relaxed it: {\"group\": \"I4/mmm\", \"cell\": {\"a\": 3.979, \"c\": 11.619}, \"sites\": [[\"Sr\", \"2a\", 0, 0, 0], [\"Fe\", \"4d\", 0, 0.5, 0.25], [\"As\", \"4e\", 0, 0, 0.3541]]} Neighbours: Sr has 8 As at 3.28 Å [SrAs₈ cube]. Fe has 4 As at 2.33 Å and 4 Fe at 2.81 Å [FeAs₄ tetrahedron, angles 106 to 117°]. As has 4 Fe at 2.33 Å and 4 Sr at 3.28 Å. The shortest Sr–Fe distance is 3.52 Å and Sr–Sr 3.98 Å.", "Stability: no mode is imaginary at the wavevectors that were calculated, and the interpolation finds none between them, though it can miss a weak instability to a uniform strain.", "At Γ the optical modes are at 109 (×2), 112, 137 (×2), 189, 207, 251, 280 (×2) and 298 (×2) cm⁻¹. The whole spectrum's top is 306 cm⁻¹.", "On the zone's boundary, where a wave doubles the cell, the lowest mode at each point is 53 cm⁻¹ at q = (0, 0, 1), 80 cm⁻¹ at q = (1/2, 0, 1/2) and 96 cm⁻¹ at q = (1/2, 1/2, 0). The softest has 56% of its kinetic energy on As and 44% on Fe, and moves the atoms mostly perpendicular to c. Here q is in the reciprocal axes of the conventional cell.", "The spectrum has no gap wider than 6 cm⁻¹.", "The mean frequency is 177 cm⁻¹. By element it is 101 for Sr, 216 for Fe and 176 for As. At 298 K the root-mean-square displacement along one axis, averaged over all directions, is 0.101 Å for Sr, 0.086 Å for Fe and 0.087 Å for As.", "The zero-point energy is 32.9 meV per atom, and the vibrational free energy, with it, is −19 meV per atom at 298 K, −151 at 600 K and −385 at 1000 K. At 298 K the entropy is 32.9 and the heat capacity at constant volume 23.2 J/(K·mol of atoms), which is 93% of 3R. These leave out anharmonicity, thermal expansion and any part of the electrons or spins.", "Along (ζ, 0, 0), ζ = 0: 0 (×3), 109 (×2), 112, 137 (×2), 189, 207, 251, 280 (×2), 298 (×2); ζ = 1/4*: 50, 54, 91, 101, 106, 107, 131, 150, 191, 206, 254, 281, 281, 292, 293; ζ = 1/2: 82, 82, 92, 98, 110, 112, 125, 168, 179, 242, 242, 279, 285, 285, 286; ζ = 3/4*: 54, 69, 73, 89, 112, 116, 136, 154, 173, 206, 264, 280, 280, 294, 295; ζ = 1: 53 (×2), 71, 87 (×2), 93, 144 (×2), 165, 210, 267, 279 (×2), 299 (×2).", "Along (ζ, ζ, 0), ζ = 0: as above; ζ = 1/8*: 35, 40, 67, 105, 105, 112, 137, 143, 191, 203, 253, 280, 282, 291, 299; ζ = 1/4: 64, 74, 97, 100, 117, 119, 134, 158, 194, 201, 257, 273, 276, 288, 300; ζ = 3/8*: 88, 96, 97, 104, 120, 125, 136, 183, 201, 212, 246, 258, 267, 300, 300; ζ = 1/2: 96, 102, 110, 111, 112, 120, 132, 204, 206, 224, 224, 258, 258, 299, 305.", "Along (0, 0, ζ), ζ = 0: as above; ζ = 1/4*: 17 (×2), 21, 106 (×2), 111, 139 (×2), 184, 207, 254, 280 (×2), 298 (×2); ζ = 1/2: 34 (×2), 42, 99 (×2), 107, 141 (×2), 175, 208, 260, 280 (×2), 298 (×2); ζ = 3/4*: 47 (×2), 60, 91 (×2), 100, 143 (×2), 168, 210, 265, 280 (×2), 299 (×2); ζ = 1: 53 (×2), 71, 87 (×2), 93, 144 (×2), 165, 210, 267, 279 (×2), 299 (×2)."]}, "run_times": {"this_calculation": ["The learned potential PET-OMat, relaxation, and finite-displacement phonons in a supercell (160 atoms, 30 displacements): 21 s on 4 vCPUs (AMD EPYC).", "phonopy, phonon spectrum and thermal properties from given force constants (5 atoms): 1 s on 4 vCPUs (AMD EPYC).", "phonopy, phonon dispersion from given force constants (5 atoms): 2 s on 4 vCPUs (AMD EPYC).", "Together these used 96 vCPU-seconds."]}}